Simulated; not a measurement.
{"property": "how strain changes a hop's barrier", "host": "rutile SnO2", "formula": "SnO2", "defect": "an interstitial He", "symbol": "He_i", "method": "Plane-wave PAW DFT, in a supercell of 120 sites with one k-point away from Γ, Gaussian smearing of 0.01 eV and no symmetry, at 0 K and without vibrations, dispersion or spin–orbit coupling. The starts are the lowest form and the highest saddle of the lowest path for long-range travel that a search with elastic bands had found in r²SCAN, without strain and with an older build. r²SCAN relaxed the atoms to 0.005 eV/Å without strain, and to 0.01 at each strain of the series. The saddle, to twice those forces, came from a minimum-mode search that tested its curvature and order once but not its ends, and was mostly followed by relaxations across that mode and our own Newton steps along it. HSE06 and PBEsol each moved the atoms again, without strain. Each method has its own lattice and elastic constants, and its cutoff's middle is 570 eV in r²SCAN, 510 eV in HSE06 and 510 eV in PBEsol. Each relaxed cell was searched for lower electronic states. A strained one starts from the unstrained structure and magnetic order, so another form may come lower under strain. Dipoles come from the stress less the perfect supercell's, averaged over the defect's own symmetry.", "known_error": "This kind missed its check against measurements. The main methods missed five measured migration volumes, all small, by 93% of their mean size on average. Only one was in a host with a gap, germanium, where r²SCAN has the right sign but over twice the size. No saddle's anisotropy was checked. A migration volume can depend on the supercell's size, mostly in oxides and Ge. In r²SCAN a larger supercell changed 13 of 77 migration volumes by over 10% and 0.5 Å³, with a median of 19% among those. Ten of them were among the 32 in oxides, and two among the five in Ge.", "definitions": "Strain and stress are positive in tension. The conventional cell's a lies along x and its b in the plane of x and y, and tensors are listed as xx, yy, zz, yz, xz and xy. The elastic dipole is minus the formation energy's slope in the strain, with the atoms' chemical potentials fixed. The relaxation volume is that energy's slope in the pressure, where 1 Å³ is 6.24 meV/GPa. It's the crystal's change of volume at a fixed number of sites. An atom's listed neighbours are only its nearest, and may leave out bonds that are over about a tenth longer. The barrier is the saddle's energy over the lowest form's, which needn't lie beside it, and leaves out the defect's formation. The migration dipole is the saddle's less the mean over the lowest form's orientations, and a positive migration volume means that pressure raises the barrier. Under biaxial strain the crystal is a film on the named plane with a free face, and under uniaxial stress a bar along the named direction with free sides, both by linear elasticity. Slopes are for the printed orientation under each equivalent plane or direction. The series takes at each sign the one that lowers the energy most, as if the defect could turn, and does so for the form and the saddle separately, so it gives the easiest copy of this hop, which needn't be enough for long-range travel. The barrier's slopes hold only while a strain splits the lowest form's orientations by less than kT.", "notes": ["This charge needn't be the stable one at a given Fermi level.", "Without strain, one such path runs only along one line, or any equivalent one, and the search found none as low that spreads further."], "host_crystal": {"space_group": "P4_2/mnm", "a_b_c_Å": {"r²SCAN": [4.76, 4.76, 3.201], "HSE06": [4.755, 4.755, 3.188], "PBEsol": [4.769, 4.769, 3.212]}, "volume_per_atom_Å3": {"r²SCAN": 12.08, "HSE06": 12.01, "PBEsol": 12.18}, "bulk_modulus_GPa": {"r²SCAN": 203, "HSE06": 206, "PBEsol": 187}, "elastic_constants_in_r²SCAN_GPa": {"C11": 255, "C12": 174, "C13": 152, "C33": 437, "C44": 100, "C66": 205}, "band_gap_eV": {"r²SCAN": 1.78, "HSE06": 2.94, "PBEsol": 0.92}, "gap_under_pressure_meV_per_GPa": {"r²SCAN": 53.5, "HSE06": 55.0, "PBEsol": 53.6}}, "lowest_form": {"charge": 0, "net_spin_μB": 0, "structure_in_r²SCAN": {"point_group_within_0.1_Å": "2/m", "in_words": "One He lies between the sites, with 2 O at 2.02 Å and 4 O at 2.31 Å.", "nearest_atoms_Å": ["He 0.00 0.00 0.00", "O -1.13 -1.67 0.00", "O 1.13 1.67 0.00", "O -1.43 0.90 -1.57", "O 1.43 -0.90 1.57", "O 1.43 -0.90 -1.57", "O -1.43 0.90 1.57"]}, "Bader_charges_and_volumes_in_r²SCAN": "He -0.05 e and 4.8 Å³; the perfect host's O -1.31 e and 13.2 Å³; the perfect host's Sn +2.63 e and 9.9 Å³", "elastic_dipole_eV": {"r²SCAN": [2.1, 5.1, 1.0, 0.0, 0.0, 2.3], "HSE06": [2.3, 5.2, 1.0, 0.0, 0.0, 2.2], "PBEsol": [1.9, 4.6, 0.9, 0.0, 0.0, 2.1]}, "relaxation_volume_Å3": {"r²SCAN": 2.5, "HSE06": 2.6, "PBEsol": 2.4}}, "saddle": {"charge": 0, "net_spin_μB": 0, "structure_in_r²SCAN": {"point_group_within_0.1_Å": "-4", "in_words": "One He lies between the sites, with 4 O at 2.06 Å.", "nearest_atoms_Å": ["He 0.00 0.00 0.00", "O -1.05 -1.59 -0.80", "O 1.59 -1.05 0.80", "O -1.59 1.05 0.80", "O 1.05 1.59 -0.80"]}, "Bader_charges_and_volumes_in_r²SCAN": "He -0.05 e and 5.0 Å³", "elastic_dipole_eV": {"r²SCAN": [4.5, 4.5, 1.3, 0.0, 0.0, 0.0], "HSE06": [4.6, 4.6, 1.3, 0.0, 0.0, 0.0], "PBEsol": [4.1, 4.1, 1.2, 0.0, 0.0, 0.0]}, "relaxation_volume_Å3": {"r²SCAN": 3.1, "HSE06": 3.1, "PBEsol": 3.1}}, "hop": {"largest_moves_between_its_ends": "He by (0.0, 0.0, 1.6) Å", "barrier_eV": {"r²SCAN": 0.12, "HSE06": 0.11, "PBEsol": 0.12}, "migration_dipole_eV": {"r²SCAN": [0.9, 0.9, 0.2, 0.0, 0.0, 0.0], "HSE06": [0.8, 0.8, 0.3, 0.0, 0.0, 0.0], "PBEsol": [0.9, 0.9, 0.3, 0.0, 0.0, 0.0]}, "migration_volume_Å3": {"r²SCAN": 0.6, "HSE06": 0.6, "PBEsol": 0.7}, "slopes_of_the_barrier": {"meV_per_%_of_biaxial_strain": {"(0 0 1)": {"r²SCAN": -16, "HSE06": -15, "PBEsol": -16}}, "meV_per_%_of_strain_under_uniaxial_stress": {"[1 0 0], [0 1 0]": {"r²SCAN": -3, "HSE06": -3, "PBEsol": -3}}}, "classical_rates_with_an_assumed_prefactor_of_1e13_per_s": {"at_400_°C": "A method's barrier is under 3 kT, so such a rate doesn't apply."}}, "agreement_of_the_methods": "Each of the defect's volumes and slopes has 3 methods. Of the 4 that aren't close to zero, they agree on every sign, and their range is a median 7% of the largest size.", "series_in_r²SCAN": {"hydrostatic_pressure": {"volume_change_%": [-1.5, 0.0, 1.5], "pressure_GPa": [3.18, 0.0, -2.92], "lowest_form": {"change_in_formation_energy_meV": [47, 0, -48], "mean_distance_from_He_to_its_2_nearest_O_Å": [2.015, 2.019, 2.024]}, "saddle": {"change_in_formation_energy_meV": [59, 0, -59], "mean_distance_from_He_to_its_4_nearest_O_Å": [2.057, 2.064, 2.072]}, "barrier_eV": [0.137, 0.124, 0.113]}, "biaxial_strain_on_(0 0 1)": {"strain_%": [-2.0, -1.0, 0.0, 1.0, 2.0], "stress_GPa": [-6.9, -3.34, 0.0, 3.11, 6.0], "volume_change_per_unit_strain": 1.31, "lowest_form": {"change_in_formation_energy_meV": [125, 64, 0, -66, -134], "mean_distance_from_He_to_its_2_nearest_O_Å": [2.009, 2.014, 2.019, 2.025, 2.034]}, "saddle": {"change_in_formation_energy_meV": [164, 82, 0, -81, -162], "mean_distance_from_He_to_its_4_nearest_O_Å": [2.048, 2.056, 2.064, 2.074, 2.084]}, "barrier_eV": [0.163, 0.142, 0.124, 0.109, 0.095]}, "uniaxial_stress_along_[1 0 0]_unless_another_is_named": {"strain_%": [-1.0, 0.0, 1.0], "stress_GPa": [-1.27, 0.0, 1.29], "volume_change_per_unit_strain": 0.26, "lowest_form": {"direction": ["[1 0 0]", null, "[0 1 0]"], "change_in_formation_energy_meV": [-9, 0, -35], "mean_distance_from_He_to_its_2_nearest_O_Å": [2.023, 2.019, 2.025]}, "saddle": {"change_in_formation_energy_meV": [20, 0, -13], "mean_distance_from_He_to_its_4_nearest_O_Å": [2.063, 2.064, 2.067]}, "barrier_eV": [0.153, 0.124, 0.146]}}, "run_times": ["r²SCAN relaxation and search for lower states of the perfect supercell, in the DFT code (120 atoms): 69 s on 8 vCPUs (AMD EPYC).", "r²SCAN relaxation and search for lower states, in the DFT code (121 atoms): 118 s on 8 vCPUs (AMD EPYC 9755).", "r²SCAN relaxations and searches for lower states under strain of the perfect supercell, in the DFT code, 4 runs (120 atoms): 148 to 257 s each on 8 vCPUs (AMD EPYC, Intel Xeon).", "r²SCAN relaxations and searches for lower states under strain, in the DFT code (121 atoms): 698 s on 8 vCPUs (AMD EPYC 9755).", "r²SCAN saddle search and search for lower states, in the DFT code (121 atoms): 567 s on 8 vCPUs (AMD EPYC 9755).", "r²SCAN saddle searches and searches for lower states under strain, in the DFT code (121 atoms): 1,011 s on 8 vCPUs (AMD EPYC 9755).", "HSE06 relaxation and search for lower states of the perfect supercell, in the DFT code (120 atoms): 27 s on one H200.", "HSE06 relaxation and search for lower states, in the DFT code (121 atoms): 22 s on one H100.", "HSE06 saddle search and search for lower states, in the DFT code (121 atoms): 23 s on one H100.", "PBEsol relaxation and search for lower states of the perfect supercell, in the DFT code (120 atoms): 44 s on 8 vCPUs (AMD EPYC).", "PBEsol relaxation and search for lower states, in the DFT code (121 atoms): 70 s on 8 vCPUs (AMD EPYC 9755).", "PBEsol saddle search and search for lower states, in the DFT code (121 atoms): 61 s on 8 vCPUs (AMD EPYC 9755)."]}